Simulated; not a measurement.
{"material": "Al0.75Sc0.25N with Gd on 4.17% of the cation sites, stress-free", "series": ["Wurtzites with 2 Gd on cation sites, in a cell of 48 formula units, stress-free: the host changes", "Al0.75Sc0.25N with 2 X on cation sites, in a cell of 48 formula units, stress-free: the element X changes", "Al0.75Sc0.25N with n Gd on cation sites, in a cell of 48 formula units, stress-free: the number n changes"], "method": "Plane-wave PAW DFT in our DFT code, with static nuclei, in a neutral periodic cell of 48 formula units, Al34Sc12Gd2N48. Structures were searched with the learned potential PET-MAD, which also proposed the steps, and relaxed on r²SCAN+rVV10's forces at the k-point (¼, ¼, ¼). Values in r²SCAN, PBEsol and LDA are each relaxed again in that functional, on its own lattice, and HSE06's are single points on the r²SCAN+rVV10 structures. Energies, gaps and charges are taken on four k-points that include Γ, after a search for lower electronic states, which also tries spin in the main method, and in the others if the gap is narrow. A gap is between the last filled and the first empty level there, a defect's included. The smooth cutoff is centred at 570 eV, or 510 eV in HSE06. The cell's size and c/a are free, and it keeps its hexagonal or cubic shape. The cations are in one fixed quasi-random arrangement. The 4f shell of Gd is held in the core. Coordinations are Hoppe's effective ones, with their weighted bond lengths. The layered structure is the wurtzite's own cell, relaxed with each column's mean buckling held at zero, so it needn't be a minimum. Rock salt and zinc blende have a quasi-random arrangement of their own. Two cells' levels are lined up by the mean electrostatic potential at their N atoms. There is no vibrational, surface or interface energy.", "known_errors": ["The checks against measurements give mean differences, for r²SCAN+rVV10 unless another method is named. Our marks were set beforehand. A value's is in brackets, and changes between compositions or stresses have to be within 50% of their size, with 80% going the right way.", "The lattice constant a, against AlScN and GaScN films: 0.8% off on 13 values (mark 1%); the changes are 31% off; 9 of 9 go the right way. This met our marks.", "The ratio c/a, against AlScN, AlBN, GaScN and ZnMgO films: 0.9% off on 20 values (mark 1.5%); the changes are 33% off; 12 of 12 go the right way. This met our marks.", "The HSE06 gap, against AlScN, AlBN, AlYN and ZnMgO films: 12% off on 13 values (mark 10%); the changes are 39% off; 7 of 8 go the right way. This missed our marks.", "The dopant's share past which rock salt is lower than wurtzite, against where it first appears in films: 33% off on 4 values (mark 25%). This missed our marks. It's 49% against 35 to 40% in AlScN, 37% against 58% in ZnMgO, and 19% against 30% in AlCrN.", "Other dopants weren't checked, nor the effects of vacancies or strain.", "VASP's r²SCAN+rVV10 differs by 1% on 7 energies (of 339 meV per formula unit on average).", "In undoped crystals, on 33 energies (of 350 meV per formula unit on average), the differences from the RPA are 3% for r²SCAN+rVV10, 5% for r²SCAN, 9% for PBEsol, 6% for LDA and 4% for HSE06.", "A doped cell's stress-free phases are searched twice, the second time harder. So a lower form may remain.", "Another quasi-random arrangement of the dopants changed 36 energies between phases by 5% on average, and 27 meV per formula unit at most."], "energy_over_the_wurtzite_phase_meV_per_formula_unit": {"layered hexagonal (held flat)": {"r²SCAN+rVV10": 142.1, "r²SCAN": 152.2, "PBEsol": 100.7, "LDA": 94.8, "HSE06": 138.5, "methods_agree_on_the_sign": "yes"}, "rock salt": {"r²SCAN+rVV10": 217.8, "r²SCAN": 262.6, "PBEsol": 129.8, "LDA": 112.6, "HSE06": 223.0, "methods_agree_on_the_sign": "yes"}, "zinc blende": {"r²SCAN+rVV10": 113.3, "r²SCAN": 112.3, "PBEsol": 105.7, "LDA": 109.3, "HSE06": 117.2, "methods_agree_on_the_sign": "yes"}}, "lowest_of_these": {"r²SCAN+rVV10": "wurtzite", "r²SCAN": "wurtzite", "PBEsol": "wurtzite", "LDA": "wurtzite", "HSE06": "wurtzite"}, "changes": {"from": "AlN with Sc on 25% of the cation sites, stress-free", "the layered hexagonal (held flat) phase's energy over the wurtzite phase's, in meV per formula unit": {"r²SCAN+rVV10": 30.5, "r²SCAN": 29.9, "PBEsol": 25.9, "LDA": 28.4, "HSE06": 28.8, "methods_agree_on_the_sign": "yes"}, "the rock salt phase's energy over the wurtzite phase's, in meV per formula unit": {"r²SCAN+rVV10": 60.1, "r²SCAN": 60.2, "PBEsol": 55.3, "LDA": 59.2, "HSE06": 62.7, "methods_agree_on_the_sign": "yes"}, "the zinc blende phase's energy over the wurtzite phase's, in meV per formula unit": {"r²SCAN+rVV10": 13.5, "r²SCAN": 13.4, "PBEsol": 12.3, "LDA": 12.8, "HSE06": 13.5, "methods_agree_on_the_sign": "yes"}, "the wurtzite phase's gap, in eV": {"r²SCAN+rVV10": -0.2, "r²SCAN": -0.21, "PBEsol": -0.16, "LDA": -0.16, "HSE06": -0.2, "methods_agree_on_the_sign": "yes"}, "the wurtzite phase's last filled and first empty levels, in eV": {"HSE06": [0.11, -0.08]}}, "phases": {"wurtzite": {"search": "PET-MAD relaxed 51 starts, of which 51 kept this phase, and r²SCAN+rVV10 refined 2.", "r²SCAN+rVV10": {"a_A": 3.25, "c_A": 5.034, "c_over_a": 1.549, "mean_u": 0.3917, "least_and_most_buckling_of_a_column_A": [0.25, 0.65], "volume_per_cation_site_A3": 23.02, "by_element": {"Al": {"coordination": 4.0, "bond_A": 1.905, "bader_charge_e": 2.49}, "Sc": {"coordination": 4.0, "bond_A": 2.081, "bader_charge_e": 1.89}, "Gd": {"coordination": 4.0, "bond_A": 2.228, "bader_charge_e": 1.86}, "N": {"coordination": 3.7, "bond_A": 1.938, "bader_charge_e": -2.31}}}, "r²SCAN": {"a_A": 3.253, "c_A": 5.048}, "PBEsol": {"a_A": 3.256, "c_A": 5.023}, "LDA": {"a_A": 3.231, "c_A": 4.973}, "gap_eV": {"r²SCAN+rVV10": 3.73, "r²SCAN": 3.76, "PBEsol": 3.27, "LDA": 3.24, "HSE06": 4.61}}, "layered hexagonal (held flat)": {"r²SCAN+rVV10": {"a_A": 3.422, "c_A": 4.321, "c_over_a": 1.263, "mean_u": 0.5, "least_and_most_buckling_of_a_column_A": [0.0, 0.0], "volume_per_cation_site_A3": 21.91, "by_element": {"Al": {"coordination": 4.4, "bond_A": 1.972, "bader_charge_e": 2.51}, "Sc": {"coordination": 4.8, "bond_A": 2.109, "bader_charge_e": 1.88}, "Gd": {"coordination": 4.9, "bond_A": 2.226, "bader_charge_e": 1.86}, "N": {"coordination": 4.4, "bond_A": 2.006, "bader_charge_e": -2.32}}}, "r²SCAN": {"a_A": 3.426, "c_A": 4.329}, "PBEsol": {"a_A": 3.429, "c_A": 4.308}, "LDA": {"a_A": 3.402, "c_A": 4.268}, "gap_eV": {"r²SCAN+rVV10": 2.06, "r²SCAN": 2.08, "PBEsol": 1.65, "LDA": 1.59, "HSE06": 2.91}, "last_filled_and_first_empty_levels'_shifts_from_the_wurtzite_phase_eV": {"HSE06": [1.28, -0.42]}}, "rock salt": {"search": "PET-MAD relaxed 51 starts, of which 51 kept this phase, and r²SCAN+rVV10 refined 2.", "r²SCAN+rVV10": {"a_A": 4.223, "volume_per_cation_site_A3": 18.83, "by_element": {"Al": {"coordination": 5.8, "bond_A": 2.071, "bader_charge_e": 2.52}, "Sc": {"coordination": 5.9, "bond_A": 2.165, "bader_charge_e": 1.89}, "Gd": {"coordination": 5.9, "bond_A": 2.25, "bader_charge_e": 1.87}, "N": {"coordination": 5.7, "bond_A": 2.096, "bader_charge_e": -2.34}}}, "r²SCAN": {"a_A": 4.229}, "PBEsol": {"a_A": 4.223}, "LDA": {"a_A": 4.188}, "gap_eV": {"r²SCAN+rVV10": 1.64, "r²SCAN": 1.66, "PBEsol": 1.18, "LDA": 1.09, "HSE06": 2.47}, "last_filled_and_first_empty_levels'_shifts_from_the_wurtzite_phase_eV": {"HSE06": [1.23, -0.92]}}, "zinc blende": {"search": "PET-MAD relaxed 51 starts, of which 51 kept this phase, and r²SCAN+rVV10 refined 2.", "r²SCAN+rVV10": {"a_A": 4.529, "volume_per_cation_site_A3": 23.22, "by_element": {"Al": {"coordination": 4.0, "bond_A": 1.912, "bader_charge_e": 2.48}, "Sc": {"coordination": 4.0, "bond_A": 2.071, "bader_charge_e": 1.86}, "Gd": {"coordination": 4.0, "bond_A": 2.22, "bader_charge_e": 1.84}, "N": {"coordination": 3.8, "bond_A": 1.944, "bader_charge_e": -2.3}}}, "r²SCAN": {"a_A": 4.535}, "PBEsol": {"a_A": 4.531}, "LDA": {"a_A": 4.494}, "gap_eV": {"r²SCAN+rVV10": 3.1, "r²SCAN": 3.14, "PBEsol": 2.66, "LDA": 2.65, "HSE06": 3.88}, "last_filled_and_first_empty_levels'_shifts_from_the_wurtzite_phase_eV": {"HSE06": [-0.02, -0.75]}}}, "r²SCAN+rVV10_structure_of_the_wurtzite_phase": {"cell_A": [[9.749, 0.0, 0.0], [0.0, 11.257, 0.0], [0.0, 0.0, 10.069]], "fractional_positions": {"Al": "0.9987 0.0043 0.0008; 0.1621 0.2506 0.0015; 0.0016 0.1614 0.2513; 0.1642 0.4046 0.2500; 0.9951 0.9994 0.5013; 0.1530 0.2531 0.5020; 0.9966 0.1597 0.7511; 0.1628 0.4154 0.7544; 0.0003 0.4938 0.0026; 0.1621 0.9249 0.2553; 0.9998 0.4997 0.5087; 0.1591 0.7549 0.5166; 0.9949 0.6678 0.7508; 0.1625 0.9233 0.7486; 0.3324 0.1748 0.2632; 0.5016 0.4108 0.2560; 0.5106 0.2496 0.4999; 0.3326 0.4954 0.0085; 0.5017 0.7494 0.9963; 0.5062 0.9233 0.2571; 0.5096 0.7537 0.5060; 0.5015 0.9149 0.7466; 0.8359 0.2440 0.0081; 0.6660 0.1613 0.2580; 0.6727 0.9969 0.5043; 0.8347 0.2399 0.4987; 0.6741 0.1551 0.7458; 0.6635 0.5041 0.0073; 0.8329 0.7524 0.9934; 0.8322 0.9258 0.2533; 0.6700 0.5052 0.5007; 0.8325 0.7520 0.5111; 0.6694 0.6757 0.7539; 0.8401 0.9162 0.7484", "Sc": "0.1641 0.7550 0.9774; 0.3307 0.0025 0.0073; 0.5047 0.2524 0.0005; 0.3329 0.9969 0.4826; 0.3290 0.1678 0.7336; 0.4999 0.4177 0.7443; 0.3366 0.6748 0.2430; 0.3282 0.4953 0.4847; 0.3375 0.6645 0.7396; 0.6726 0.9942 0.9932; 0.8317 0.4078 0.2433; 0.6641 0.6764 0.2434", "Gd": "0.0029 0.6729 0.2482; 0.8322 0.4084 0.7472", "N": "0.9998 0.0020 0.1923; 0.1660 0.2432 0.1938; 0.9999 0.1614 0.4395; 0.1457 0.4098 0.4367; 0.0011 0.9997 0.6895; 0.1429 0.2566 0.6905; 0.9982 0.1690 0.9436; 0.1662 0.4151 0.9455; 0.0126 0.4843 0.1863; 0.1802 0.7760 0.1798; 0.9982 0.6668 0.4716; 0.1468 0.9095 0.4425; 0.0182 0.5105 0.6953; 0.1544 0.7591 0.7101; 0.9845 0.6550 0.9450; 0.1561 0.9334 0.9341; 0.3342 0.0082 0.2279; 0.5019 0.2464 0.2099; 0.3303 0.1859 0.4564; 0.5173 0.4119 0.4457; 0.3332 0.9871 0.6918; 0.5197 0.2410 0.6890; 0.3235 0.1756 0.9416; 0.5006 0.4285 0.9512; 0.3316 0.4845 0.2051; 0.4989 0.7714 0.1831; 0.3320 0.6836 0.4620; 0.5188 0.9113 0.4436; 0.3192 0.4879 0.6878; 0.5148 0.7573 0.6923; 0.3448 0.6564 0.9534; 0.4961 0.9066 0.9338; 0.6660 0.0035 0.2015; 0.8325 0.2293 0.1959; 0.6688 0.1605 0.4454; 0.8338 0.4135 0.4645; 0.6697 0.9927 0.6969; 0.8350 0.2192 0.6818; 0.6816 0.1693 0.9338; 0.8291 0.4125 0.9765; 0.6522 0.4985 0.1939; 0.8250 0.7743 0.1782; 0.6716 0.6694 0.4499; 0.8345 0.9155 0.4455; 0.6577 0.5226 0.6865; 0.8338 0.7532 0.6995; 0.6682 0.6682 0.9472; 0.8511 0.9117 0.9348"}}, "run_times": ["one phase's search with PET-MAD, and its r²SCAN+rVV10 relaxations in our DFT code, 6 runs (96 atoms): 90 to 434 s each on 8 vCPUs (AMD EPYC, Intel Xeon).", "one route's r²SCAN+rVV10 relaxations and elastic bands in our DFT code, with starts and steps from PET-MAD (96 atoms): 1,160 s on 8 vCPUs (Intel Xeon).", "r²SCAN+rVV10 single points in our DFT code, with a search for lower electronic states and Bader charges (96 atoms): 1,706 s on 8 vCPUs (Intel Xeon).", "the phases, bands and saddle relaxed again in r²SCAN, in our DFT code, with steps from PET-MAD (96 atoms): 1,301 s on 8 vCPUs (Intel Xeon).", "r²SCAN single points in our DFT code, with a search for lower electronic states (96 atoms): 401 s on 8 vCPUs (Intel Xeon).", "the phases, bands and saddle relaxed again in PBEsol, in our DFT code, with steps from PET-MAD (96 atoms): 512 s on 8 vCPUs (Intel Xeon).", "PBEsol single points in our DFT code, with a search for lower electronic states (96 atoms): 270 s on 8 vCPUs (Intel Xeon).", "the phases, bands and saddle relaxed again in LDA, in our DFT code, with steps from PET-MAD (96 atoms): 534 s on 8 vCPUs (Intel Xeon).", "LDA single points in our DFT code, with a search for lower electronic states (96 atoms): 155 s on 8 vCPUs (AMD EPYC).", "HSE06 single points in our DFT code, with a search for lower electronic states (96 atoms): 38 s on one H100."]}